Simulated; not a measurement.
{"formula": "Y3InP", "space_group": "Pnma", "property": "magnetic moments under pressure", "method": {"name": "r²SCAN+rVV10, from cells of slightly less and more volume with the shape and atoms relaxed, at 0 K", "program": "dft", "known_error": "In our tests of r²SCAN on three strongly magnetic metals, the net moment's fall with pressure was within 12% of the measured one in two of them, but three times too small in YFe₂, and in 29 crystals whose d ln m/d ln V was 1 or more, another meta-GGA found no magnetic order in half, and typically differed by a factor of two in the rest."}, "notes": ["The remaining notes are on the crystal's structure and ground state.", "r²SCAN+rVV10 can give a metal moments that are too large, or that the real one lacks, and can choose the wrong order."], "caution": "The crystal's structure or ground state is in some doubt; see the notes after the results.", "values": {"log_moment_slope_with_log_volume": 0.79, "hydrostatic_bulk_modulus_GPa": 63.4}, "structure": {"cell": {"a": 8.991, "b": 3.993, "c": 14.954}, "sites": [["Y", "4c", 0.0296, 0.25, 0.1108], ["Y", "4c", 0.1646, 0.25, 0.5108], ["Y", "4c", 0.2966, 0.25, 0.7843], ["In", "4c", 0.4248, 0.25, 0.1723], ["P", "4c", 0.1604, 0.25, 0.9441]], "relaxed_in": "r²SCAN+rVV10", "starting_structure": "a calculated one from the Alexandria database"}, "ground_state": {"method": "r²SCAN+rVV10", "program": "dft", "energy_above_hull_meV_per_atom": 20, "magnetic_order": "ferromagnetic", "kind_of_order_is_decided_in_this_method": false}, "notes_on_the_results": {"notes": ["With 2% less and more volume (steps of 0.02 in ln V), and the shape and atoms relaxed, in the same magnetic order, the pressure changes by +1.32 and −1.22 GPa, which is a bulk modulus of 63.4 GPa. Each 1% of volume changes a by 0.48%, b by 0.26% and c by 0.26%.", "The integral of the spin density's size, which is 0.21 μB per atom, changes by −1.51% when squeezed and by +1.64% when stretched, so d ln m/d ln V is 0.79. The net moment changes by −0.014 and +0.015 μB per formula unit.", "The remaining notes are on the crystal's structure and ground state.", "The magnetic order is undecided, since a rougher run with opposed spins, which are slight within the atomic spheres, ended near or below parallel spins and wasn't followed up."]}, "run_times": {"this_property": ["r²SCAN+rVV10 relaxation in a fixed cell, 6 runs (20 atoms, 180 k-points, spin-polarised): from 65 s (2 steps) to 4.9 min (5 steps) on 16 vCPUs, summing to 17 min."]}}